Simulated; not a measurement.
{"material": "amorphous In₂O₃", "defect": "Gd in place of In", "method": "These results are calculated by density functional theory, in the hybrid HSE06 unless a key names another functional. The film is modelled by 6 periodic cells, with no surface, which were chosen from 8 for a low energy and a wide gap. First the learned potential PET-MAD-S 1.6 quenched them from the melt at about 60 K/ps, with springs to keep hot anions from pairing. r²SCAN then aged each by keeping whichever of over 100 local disturbances lowered it, and r²SCAN+rVV10 relaxed it to zero stress. Plain r²SCAN then relaxed its atoms once more. Each site is a random In atom of a cell. The film only relaxes about the defect, and isn't melted or annealed with it, so an impurity that was there during growth may be bonded otherwise. Our plane-wave PAW DFT code relaxed each charge at fixed volume and spin, first in r²SCAN (500 eV) from distorted starts and from the neighbouring charges' structures, and then in HSE06 (450 eV) from the best of those, at the k-point (¼, ¼, ¼), with Γ too for the band edges. Spin–orbit coupling and zero-point motion are left out. Charged cells have Kumagai and Oba's correction, and vertical levels that of Gake et al., both in our own code, with the film's dielectric constants from perturbation theory in r²SCAN, at Γ in one to three of its cells.", "known_error": "In our tests, mostly on vacancies, H and main-group guests in oxides and nitrides, a site's thermodynamic level in HSE06 moved by 0.05 eV in VASP at the same structures (root mean square), by 0.2 in a cell four times as large, and by 0.2 with 60% more starts, which moved a mean of six sites by 0.1. Most hardly moved, and a few by 1 eV or more. Those starts moved HSE06's vertical levels by 0.4 eV, and formation energies in both HSE06 and r²SCAN by 0.2, apart from two sites in Si₃N₄. Where we compared them, HSE06's gaps of such cells lay from about 1.5 eV under measured ones (SiO₂ and AlN) to about 1 over (Nb₂O₅), so whether a level near an edge is in a real film's gap isn't settled.", "check_against_measurements": "In HSE06, eleven vertical levels in amorphous oxides were 0.9 eV from measured absorption, photoemission and detrapping energies (root mean square), which misses our bar of 0.6, though an absorption also has the attraction that these leave out. The error in a change was 1.2 eV, against 2.1 for predicting none. HSE06's thermodynamic levels in two silicate glasses failed against redox potentials in melts: under 80% of pairs were in order, and changes were worse than predicting none. A melt compensates each charge and these cells don't, and the errors follow the defect's charge, by about 1 eV for each unit.", "warnings": ["Where a relaxed state has an unpaired hole on the film's anions, its spin was only tried parallel to the 4f shell's."], "definitions": "A level is the Fermi level at which two relaxed charges are equal in energy, whatever barrier lies between them. A vertical level keeps the atoms of its first charge, and has no attraction between electron and hole. Each method's edges are its own highest filled and lowest empty levels of the same cell with nothing added. They can be tail states, and they and the film's own traps can lie on the miscoordinated atoms that a fast quench leaves. U is the level at which a charge gains an electron less that at which it loses one. It is given only at sites where every carrier is on or beside the defect, and the spin on the Gd changes in both steps with no bond between anions made or broken, so its mean needn't be the difference of the mean levels. A carrier counts as spread if under about half of it lies in a sphere of 15 atoms' volume. So small a cell can't hold a shallow, hydrogen-like state. A state with no unpaired electron is spin-restricted. Each method has its own state of each charge, which is the lowest that it found, except that one with a spread carrier has to be 0.7 eV lower to count, and one with a carrier trapped elsewhere 0.5 eV. Charges that weren't tried can be lower, as the film itself can trap further carriers. A bond is any contact within 0.45 Å of the covalent radii's sum that no third atom bridges at over 80°. Formation energies have the Fermi level at the method's own valence edge, and exchange atoms with hcp Gd and tetragonal In. They leave out what the glass itself gained, where undoing the defect shows a gain. If the Gd held all the change, its formal valence would be the charge plus 3.", "charges_tried": ["+1", "0", "−1"], "sites": 6, "levels": [{"charges": "+1/0", "above_valence_edge_in_hse06_ev": {"mean": 0.68, "standard_deviation": 0.19, "sites": 6}, "below_conduction_edge_in_hse06_ev": {"mean": 1.44, "standard_deviation": 0.23, "sites": 6}, "above_valence_edge_by_site_in_hse06_ev": [0.83, 0.33, 0.67, 0.67, 0.73, 0.85], "above_valence_edge_where_all_carriers_are_on_or_beside_the_defect_in_hse06_ev": {"mean": 0.65, "standard_deviation": 0.19, "sites": 5}, "above_valence_edge_in_r2scan_ev": {"mean": 0.02, "standard_deviation": 0.2, "sites": 6}, "notes_on_hse06": ["At 5 of the 6 sites the spin changes on the atoms beside the Gd, and hardly on the Gd itself.", "At 1 of the 6 sites a carrier lies mainly on the film's atoms beyond the defect's first neighbours at charge +1, in a trap that the film has anyway or that the defect made."]}, {"charges": "0/−1", "above_valence_edge_in_hse06_ev": null, "below_conduction_edge_in_hse06_ev": null, "above_valence_edge_by_site_in_hse06_ev": [null, null, null, null, null, null], "notes_on_hse06": ["At all 6 sites there is no value, as a carrier is spread over the cell at charge −1."]}], "vertical_levels": [{"from_charge": "+1", "to_charge": "0", "above_valence_edge_in_hse06_ev": {"mean": 2.28, "standard_deviation": 0.48, "sites": 5}, "below_conduction_edge_in_hse06_ev": {"mean": -0.12, "standard_deviation": 0.45, "sites": 5}, "above_valence_edge_by_site_in_hse06_ev": [2.97, 1.77, 2.57, 2.09, 2.01, null], "notes_on_hse06": ["At 2 of the 6 sites it lies within the conduction band.", "At 1 of the 6 sites there is no value, as a carrier lay away from the defect, the orbital nearest the gap wasn't the defect's, the changed state wasn't found on it, or a calculation failed. The mean leaves such sites out."]}], "states_in_hse06": [{"charge": "+1", "sites_by_where_its_carriers_lie": {"on or beside the defect": 5, "some trapped elsewhere in the film": 1}, "sites_where_it_is_the_lowest_of_the_charges_tried_somewhere_in_the_gap": 6, "sites_by_unpaired_electrons": {"8": 6}, "sites_by_element_with_most_spin": {"Gd": 6}, "the_guests_spin_and_bonds_are_of": "the 5 of these sites with no carrier elsewhere", "spin_on_the_added_Gd_where_the_state_has_unpaired_electrons": {"mean": 6.98, "standard_deviation": 0.01, "sites": 5}, "bonds_of_the_added_Gd": {"O": {"mean_number": 7.0, "mean_length_angstrom": 2.38}}, "formation_energy_in_r2scan_ev": {"mean": -4.62, "standard_deviation": 0.22, "sites": 6}}, {"charge": "0", "sites_by_where_its_carriers_lie": {"on or beside the defect": 6}, "sites_where_it_is_the_lowest_of_the_charges_tried_somewhere_in_the_gap": 6, "sites_by_unpaired_electrons": {"7": 6}, "sites_by_element_with_most_spin": {"Gd": 6}, "spin_on_the_added_Gd_where_the_state_has_unpaired_electrons": {"mean": 6.98, "standard_deviation": 0.0, "sites": 6}, "bonds_of_the_added_Gd": {"O": {"mean_number": 6.5, "mean_length_angstrom": 2.34}}, "formation_energy_in_r2scan_ev": {"mean": -4.6, "standard_deviation": 0.17, "sites": 6}}, {"charge": "−1", "sites_by_where_its_carriers_lie": {"some spread over the cell": 6}, "sites_where_it_is_the_lowest_of_the_charges_tried_somewhere_in_the_gap": 0}], "film": {"cells": 6, "atoms_in_a_cell": {"In": 42, "O": 63}, "atoms_of_all_its_cells_by_number_of_bonds_in_r2scan": {"In": {"4": 3, "5": 90, "6": 153, "7": 6}, "O": {"3": 90, "4": 288}}, "density_in_r2scan_rvv10_g_per_cm3": 7.04, "static_dielectric_constant_in_r2scan": 15.31, "electronic_dielectric_constant_in_r2scan": 4.63, "gap_in_hse06_ev": 2.12, "gap_in_r2scan_ev": 1.12, "cells_found_to_trap_one_hole_stably_with_nothing_added_in_hse06": "6 of 6", "level_of_that_hole_above_valence_edge_in_hse06_ev": {"mean": 0.68, "standard_deviation": 0.09, "sites": 6}, "cells_found_to_trap_one_electron_stably_with_nothing_added_in_hse06": "0 of 6"}, "run_times": ["a batch of r²SCAN relaxations in our DFT code, 77 runs (105 atoms): 16 to 971 s each on 16 vCPUs (AMD EPYC).", "a batch of r²SCAN single points in our DFT code, 6 runs (105 atoms): 11 to 14 s each on 16 vCPUs (AMD EPYC).", "a batch of HSE06 relaxations in our DFT code, 31 runs (105 atoms): 69 to 2,389 s each on 16 vCPUs (AMD EPYC).", "a batch of HSE06 single points in our DFT code, 11 runs (105 atoms): 35 to 349 s each on 16 vCPUs (AMD EPYC)."]}